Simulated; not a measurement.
{"formula": "NaPt2Se3", "space_group": "P-3m1", "property": "electric field gradients and quadrupole couplings", "method": {"name": "r²SCAN", "program": "dft", "known_error": "In our tests on 74 crystals, 83 quadrupole couplings of various elements lay typically 10% from the measured ones, and within 25% four times in five, though small ones can be far off."}, "notes": ["The gradients are for atoms at rest. Vzz is the tensor's principal value of largest size. A coupling is the size of eQVzz/h, for the isotope's tabulated quadrupole moment Q (Stone, IAEA, INDC(NDS)-0833, 2021). A site's number counts its element's sites in the structure's order.", "Spin–orbit coupling is left out, which can move the gradients at and beside Pt. In our tests it moved some heavy elements' by next to nothing, and Bi's in Bi₂Se₃ by over half.", "The remaining notes are on the crystal's structure and ground state.", "With spin–orbit coupling a gap in r²SCAN is usually too narrow, so it needn't be nearer the real one than the gap without."], "caution": "Some of these results are doubtful; see the notes after them.", "values": {"sites": {"Na": {"Vzz_1e21_V_per_m2": -0.48, "asymmetry": 0.0, "Vzz_axis": "along c", "isotope": "23Na", "quadrupole_coupling_size_MHz": 1.21, "highest_NQR_line_MHz": 0.607}, "Pt1": {"Vzz_1e21_V_per_m2": null}, "Pt2": {"Vzz_1e21_V_per_m2": null}, "Se": {"Vzz_1e21_V_per_m2": -12.0, "asymmetry": 0.44}}}, "structure": {"cell": {"a": 7.434, "c": 5.765}, "sites": [["Na", "2d", "1/3", "2/3", 0.3711], ["Pt", "1a", 0, 0, 0], ["Pt", "3e", 0.5, 0, 0], ["Se", "6i", 0.1711, 0.8289, 0.7845]], "relaxed_in": "r²SCAN", "starting_structure": "a calculated one from the Alexandria database"}, "ground_state": {"method": "r²SCAN", "program": "dft", "energy_above_hull_meV_per_atom": 0, "magnetic_order": "none"}, "notes_on_the_results": {"notes": ["In 10²¹ V/m², Vzz comes out as +9.78 (asymmetry 0.00) at Pt1 and +20.7 (asymmetry 0.31) at Pt2. That isn't given as a value, since it's what is left of large parts that cancel, on which our codes have disagreed.", "The remaining notes are on the crystal's structure and ground state.", "At its size, the gap in r²SCAN is typically 20 to 40% too narrow, by our tests, and can be under half the real one."]}, "run_times": {"this_property": ["r²SCAN single point with electric field gradients (12 atoms, 175 k-points): 26 s on 4 vCPUs (Intel Xeon)."]}}